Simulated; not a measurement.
{"formula": "FeCo4Ga", "space_group": "C2/m", "property": "relaxed structure and formation energy", "method": {"name": "r²SCAN", "program": "dft", "known_error": "On magnetic metals in our tests, it missed measured formation enthalpies by 0.08 eV per atom and volumes by 2% on average. Its competing phases and elements may have used one too. Put on one zero, their energies agreed within 0.13 meV per atom in nine of ten, but about one magnetic run in fifty ended in another state."}, "notes": ["A learned potential took the relaxation's first steps, and DFT finished it. No distortion of lower symmetry was looked for, except any that an order of spins or orbitals brings, so the crystal may be unstable against one.", "The hull is built from a list of measured and predicted phases of these elements, in the same method. Most of those were relaxed by a learned potential and then loosely by DFT, which in a few left the potential's cell as it was.", "In our tests the cohesive energies of 22 transition metals missed by 0.4 eV per atom on average, and a compound carries its elements' errors in proportion.", "The states at the Fermi level are averaged over about 0.1 eV.", "A label such as Co1 counts that element's sites, in the structure's order.", "The formation energy is relative to ferromagnetic bcc Fe, ferromagnetic fcc Co (lower in r²SCAN than its usual form) and α-Ga.", "Our list of phases has no other structure of this formula, so none was compared.", "r²SCAN puts the magnetic metals Cr, Fe and Co too low in energy beside many of their compounds, so one that has been made can seem unstable, most of all where that element is among its competing phases. In our tests, the formation energies of CoSb, Co₂P, Zr₂Co, HfCo₂, FeGe, FeSi and Cr₃Si lay about 0.1 to 0.2 eV per atom above measured ones, but those of Pt's alloys with Cr or Fe (CrPt₃, FePt, FePt₃ and Fe₃Pt) lay about as far below.", "r²SCAN can give a metal moments that are too large, or that the real one lacks, and can choose the wrong order."], "values": {"formation_energy_eV_per_atom": -0.114, "energy_above_hull_meV_per_atom": 55, "cohesive_energy_eV_per_atom": 4.52, "band_gap_eV": 0.0, "states_at_fermi_level_per_eV_per_atom": 0.68, "unenhanced_sommerfeld_coefficient_mJ_per_K2_per_mol_of_atoms": 1.61, "density_g_per_cm3": 8.71, "volume_Å3_per_atom": 11.48, "magnetic_order": "ferromagnetic", "kind_of_order_is_decided_in_this_method": true, "net_moment_μB_per_formula_unit": 9.86, "dimensions_of_bonding": 3, "is_polar": false, "nearest_neighbours_Å": {"Co–Co": 2.38, "Fe–Co": 2.46, "Co–Ga": 2.49}, "neighbours": {"Fe": "10 Co (4 at 2.46, 4 at 2.47 and 2 at 2.81 Å), 2 Ga at 2.80 Å and 2 Fe at 2.89 Å", "Co1": "9 Co (4 at 2.38 to 2.43 and 5 at 2.73 to 2.91 Å), 3 Fe (2 at 2.46 and 1 at 2.81 Å) and 2 Ga at 2.51 Å", "Co2": "9 Co at 2.43 to 2.91 Å, 2 Fe at 2.47 Å and 3 Ga (2 at 2.49 and 1 at 2.81 Å)", "Ga": "10 Co (4 at 2.49, 4 at 2.51 and 2 at 2.81 Å), 2 Fe at 2.80 Å and 2 Ga at 2.89 Å"}, "lowest_mixture_of_other_formulas": [{"formula": "Co2FeGa", "space_group": "Fm-3m", "share_of_atoms": 0.667, "formation_energy_eV_per_atom": -0.252, "structure_is_from": "the Materials Project"}, {"formula": "Co", "share_of_atoms": 0.333}], "energy_above_that_mixture_meV_per_atom": 55}, "structure": {"cell": {"a": 8.962, "b": 2.889, "c": 5.592, "beta": 107.95}, "sites": [["Fe", "2a", 0, 0, 0], ["Co", "4i", 0.3296, 0, 0.1577], ["Co", "4i", 0.3293, 0, 0.6694], ["Ga", "2c", 0, 0, 0.5]], "relaxed_in": "r²SCAN", "before_relaxation": {"source": "a calculated one from the Alexandria database", "space_group": "C2/m", "cell": {"a": 8.996, "b": 2.914, "c": 5.562, "beta": 108.03}, "sites": [["Fe", "2a", 0, 0, 0], ["Co", "4i", 0.3319, 0, 0.1607], ["Co", "4i", 0.3339, 0, 0.6709], ["Ga", "2c", 0, 0, 0.5]]}}, "run_times": {"relaxation_and_ground_state": ["The learned potential PET-OMat, first guess at the structure, which DFT may not use (6 atoms): 6 s on 4 vCPUs (Intel Xeon).", "r²SCAN single point, 20 runs: from 5 s (6 atoms, 800 k-points, light settings) to 1.7 min (12 atoms, 400 k-points, spin-polarised, light settings) on 4 vCPUs, summing to 13 min.", "r²SCAN single point, 7 runs (spin-polarised): from 6 s (6 atoms, 800 k-points, light settings) to 36 s (12 atoms, 400 k-points, light settings) on 16 vCPUs, summing to 1.9 min.", "r²SCAN relaxation (6 atoms, 675 k-points, spin-polarised, 6 steps): 4 s on one H100 GPU.", "r²SCAN relaxation, 4 runs (spin-polarised): from 27 s (12 atoms, 400 k-points, 6 steps) to 49 s (12 atoms, 288 k-points, 7 steps) on 16 vCPUs (Intel Xeon), summing to 2.5 min.", "r²SCAN single point, 2 runs (12 atoms, spin-polarised, light settings): 1.9 min (392 k-points) and 2.5 min (400 k-points) on one H100 GPU.", "r²SCAN single point (12 atoms, 392 k-points, spin-polarised, light settings): 3.1 min on 16 vCPUs (AMD EPYC).", "r²SCAN single point, with its SCF unconverged, 2 runs (12 atoms, spin-polarised, light settings): 6.7 min (392 k-points) and 7.8 min (400 k-points) on 4 vCPUs (Intel Xeon).", "r²SCAN single point with band energies, 2 runs (6 atoms, 1,600 k-points, spin-polarised): 14 s (bands at 434 k-points) and 22 s (bands at 435 k-points) on 16 vCPUs (AMD EPYC).", "Together these used 4.0 vCPU-hours and 4.4 min of an H100."]}}